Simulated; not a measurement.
{"step": "Ti(CH3CH(CH3)O)4* → Ti(CH3CH(CH3)O)3(CH3C(CH3)O)* + H*", "face": "C54-TiSi₂(111)", "about": "Part of a network of reactions for the thermal atomic layer deposition of TiSi2 on itself. The slab was cut from the crystal at rev-vdW-DF2's lattice (a = 4.805, b = 8.267, c = 8.541 Å), and is 6.9 Å thick, with its lowest 42% of atoms held and Si outermost. In rev-vdW-DF2 it had the lowest surface energy of 26 endings of 9 low-index faces that aren't polar, each in its smallest cell, at chemical potentials midway between those of the film's equilibria with its two neighbouring solids. In rev-vdW-DF2's tests of this slab with Cl, CO and an adatom, a finer k-mesh than the energies' moved an energy of adsorption by up to 0.01 eV (1.1%), a wider cell (where the site was the same) by 0.006 eV (0.5%), and more held layers by 0.04 eV (3.5%), where the percentages are of those energies' mean size. The film is taken to be this form of the crystal, though it may grow in another, or be amorphous.", "method": "Plane-wave PAW DFT in our DFT code. rev-vdW-DF2 made the structures and vibrations, from starts that learned potentials proposed, and r²SCAN+rVV10, optB88-vdW and RPBE are single points on those structures. optB88-vdW is close kin to rev-vdW-DF2, so their agreement shows little, and RPBE has no dispersion, so it binds large fragments too weakly. A star marks what is adsorbed. Each fragment is alone in its cell on a clean face, where a film that grows is crowded and rough. Energies are electronic, with no zero-point energy unless they say so. The slab is Ti32Si64, with its lowest 40 atoms held, in a cell of 1.82 nm² by 27.5 Å, with a dipole correction. Its k-mesh is 2×2 shifted for structures and 2×2 shifted for energies, which are extrapolated from a Gaussian smearing of 0.2 eV. Each energy had a search for lower electronic states. rev-vdW-DF2's also tested for a magnet, and the other methods have spin only where it found one. Wavenumbers are with the slab held still, so by the reduced mass the stretch of a bond to one of its atoms is too low, by up to about half where that atom is much the lighter. Reactants and products are each at their lowest found, and apart, from runs that aren't among those timed here. For a metal complex that any cycle doses, a whole silane, H2, O2, O3 and N2O, that is only among the forms in which it lands from the gas. Free molecules and solids were relaxed in rev-vdW-DF2 too, in cells and meshes of their own, and each method has one cutoff for them and the slab. Atoms count as bonded within 1.22 times the sum of their covalent radii plus 0.1 Å, and hollows of different stacking aren't told apart.", "search": "The learned potential PET-MAD began 18 scans and 40 guesses with the bonds half made, and refined the lowest, which it also tried at 24 other places. Another learned potential climbed from 32 copies of the lowest tops. DFT tried 1 of the lowest paths, and a lower one may exist. Moves between sites and conformers are taken to be faster than the step. One calculator jumped between all these structures, which is the likely cause of any warning on its trajectory's energy.", "known_errors": ["Against 15 barriers of small molecules on Ru, Rh, Ir and NiAl, derived from measurements (three are those of functionals that match molecular beams, one of them RPBE), the mean absolute error was 0.41 eV (46% of the mean size) in rev-vdW-DF2, 0.50 (55%) in r²SCAN+rVV10, 0.35 (39%) in optB88-vdW and 0.16 (18%) in RPBE. On average rev-vdW-DF2 put the 7 from the gas 0.56 eV (77%) too low, the 5 splittings on the surface 0.29 eV (31%) too low and the 3 recombinations 0.28 eV (22%) too high. In rev-vdW-DF2, 29 differences between them of over 0.2 eV (0.87 on average) were 58% off, and 86% had the right sign. So rev-vdW-DF2 missed our pass mark (0.2 eV and 25%, with differences under 50% off and 85% right in sign). RPBE met it. Trends between faces are barely tested. No measured case had a halogen, a precursor or a large ligand, or was on Mo or a silicide.", "In all 26 whole reactions that were checked against tabulated enthalpies (of metal halides, carbonyls and RuO₄), all four methods put the way from the gaseous precursor to the film too far uphill, by a mean 1.6 to 1.9 eV a molecule (47% to 57% of the mean size). Their spread doesn't show this error, and how it's shared among the steps is unknown.", "A random 162 steps were searched again on PET-MAD alone, about three times as hard and from another seed. In rev-vdW-DF2 its top was over 0.1 eV lower (about 14% of a typical barrier) in 24, and that much higher in 11. Only 10 of the lower ones were converged saddles that lead to the products, and those were at most 0.5 eV lower.", "As a test of the program alone, VASP made r²SCAN+rVV10 single points on the same structures for 1099 steps of smaller fragments without spin. Its barriers differed from our DFT code's by a mean 0.004 eV (0.6% of their mean size), and by at most 0.03."], "outcome": "The top is a saddle that was converged on DFT's forces, with a negative curvature along its mode. DFT relaxations from its two sides gave the structures before and after it. Those could stop at 0.05 eV/Å, so either may be a shelf and no true minimum. It's the highest point of a path of several stages, not all of which DFT followed.", "top_above_the_reactants_eV": {"rev-vdW-DF2": 1.15, "r²SCAN+rVV10": 1.21, "optB88-vdW": 1.22, "RPBE": 1.64, "range": "0.49 eV, 38% of their mean size (0.07 eV without RPBE)"}, "top_above_the_free_molecule_eV": {"rev-vdW-DF2": -0.77, "r²SCAN+rVV10": -0.87, "optB88-vdW": -0.95, "RPBE": 1.95, "range": "2.90 eV, 256% of their mean size (0.18 eV without RPBE)", "signs": "differ, but only by RPBE's"}, "reaction_energy_eV": {"rev-vdW-DF2": 0.66, "r²SCAN+rVV10": 0.7, "optB88-vdW": 0.69, "RPBE": 1.01, "range": "0.35 eV, 46% of their mean size (0.04 eV without RPBE)", "signs": "agree"}, "rates": {"about": "By transition-state theory, at kT/h over the highest in free energy of the top and the two sides, with no tunnelling, diffusion or count of equivalent paths. Where two fragments meet, a constant is per site, and is to be multiplied by both coverages. The adsorbate's atoms vibrate harmonically on a rigid slab, with imaginary modes and those under 50 cm⁻¹ raised to that, which understates the entropy of what is loosely bound.", "°C": [200, 300, 400], "forward": {"rev-vdW-DF2_zero_point_change_to_the_top_eV": -0.21, "rev-vdW-DF2_prefactor_over_the_top_at_300_°C_per_s": "7.9e+11", "log10_rate_constant_per_s": {"rev-vdW-DF2": [1.7, 3.6, 4.9], "r²SCAN+rVV10": [1.2, 3.1, 4.5], "optB88-vdW": [1.0, 3.0, 4.4], "RPBE": [-3.4, -0.7, 1.2], "range": [5.1, 4.3, 3.7], "range_without_RPBE": [0.7, 0.6, 0.5]}}, "backward": {"rev-vdW-DF2_zero_point_change_to_the_top_eV": -0.06, "rev-vdW-DF2_prefactor_over_the_top_at_300_°C_per_s": "1.5e+13", "log10_rate_constant_per_s": {"rev-vdW-DF2": [8.5, 9.4, 10.0], "r²SCAN+rVV10": [8.4, 9.3, 9.9], "optB88-vdW": [8.2, 9.1, 9.8], "RPBE": [7.0, 8.1, 8.9], "range": [1.5, 1.3, 1.1], "range_without_RPBE": [0.3, 0.3, 0.2]}}, "from_the_gas": {"about": "Of an ideal gas that is trapped at every collision, and then either leaves or takes this step, on 15 sites a nm².", "collisions_per_site_and_s_at_10_Pa": [4800.0, 4400.0, 4000.0], "log10_chance_per_collision": {"rev-vdW-DF2": [-0.1, -1.1, -2.1], "r²SCAN+rVV10": [0.0, -0.4, -1.4], "optB88-vdW": [0.0, -0.1, -0.9], "RPBE": [-28.5, -25.0, -22.5], "range": [28.5, 24.9, 21.6], "range_without_RPBE": [0.1, 1.0, 1.2]}}}, "in_rev-vdW-DF2": {"apart": {"Ti(CH3CH(CH3)O)4*": "Ti to 2 Si and 1 Ti; O to 1 Si (×2)", "Ti(CH3CH(CH3)O)3(CH3C(CH3)O)*": "Ti to 2 Si and 1 Ti; O to 1 Si (×2); C to 1 Si", "H*": "H to 1 Si and 1 Ti"}, "along_the_path": {"before": {"eV_against_the_top_on_the_structures_mesh": -1.08, "parting_C28–H29_Å": 1.11, "bonded": "Ti to 2 Si and 1 Ti; O to 1 Si (×2)"}, "top": {"eV_against_the_top_on_the_structures_mesh": 0.0, "parting_C28–H29_Å": 1.87, "bonded": "Ti to 2 Si and 1 Ti; O to 1 Si (×2); H to 1 Si and 1 Ti"}, "after": {"eV_against_the_top_on_the_structures_mesh": -0.06, "parting_C28–H29_Å": 2.43, "bonded": "Ti to 2 Si and 1 Ti; O to 1 Si (×2); H to 1 Si and 1 Ti"}}, "at_the_top": {"bonds_to_the_slab_Å": {"Ti1–Ti(s)": [2.77], "Ti1–Si(s)": [2.78, 2.89], "O12–Si(s)": [1.77], "O23–Si(s)": [1.77], "H29–Si(s)": [1.83], "H29–Ti(s)": [1.99]}, "own_bonds_Å": {"C2–C6": 1.52, "C6–C8": 1.52, "Ti1–O12": 2.07, "C6–O12": 1.47, "C13–C17": 1.52, "C17–C19": 1.52, "Ti1–O23": 2.11, "C17–O23": 1.47, "C24–C28": 1.5, "C28–C30": 1.5, "Ti1–O34": 1.98, "C28–O34": 1.29, "C35–C39": 1.52, "C39–C41": 1.52, "Ti1–O45": 1.8, "C39–O45": 1.42}, "bader_charge_e": -1.1, "bader_charges_e": {"Ti1": 1.73, "C2": 0.02, "C6": 0.45, "C8": 0.02, "O12": -1.33, "C13": 0.01, "C17": 0.45, "C19": 0.02, "O23": -1.32, "C24": 0.01, "C28": 0.76, "C30": 0.01, "O34": -1.2, "C35": 0.03, "C39": 0.52, "C41": 0.02, "O45": -1.1}, "work_function_eV": {"clean": 4.68, "with_it": 3.53}, "d_band_centre_of_the_bonded_atoms_when_clean_eV": 1.13, "largest_move_of_a_slab_atom_Å": 0.29, "wavenumbers_cm-1": "408i 24 46 50 63 68 71 75 85 96 101 110 123 124 137 157 167 175 177 187 201 203 208 216 221 231 238 240 244 255 273 280 289 289 321 343 406 410 415 430 436 451 487 490 547 563 572 596 711 790 801 809 842 877 891 894 898 898 900 911 913 917 929 942 981 1041 1080 1081 1102 1109 1116 1121 1124 1143 1148 1153 1213 1305 1308 1313 1314 1316 1319 1335 1337 1342 1344 1347 1358 1360 1363 1372 1398 1406 1419 1421 1421 1425 1425 1427 1431 1435 1438 1439 1444 1449 1454 1459 2862 2887 2899 2900 2905 2937 2939 2942 2946 2952 2959 2988 2989 3005 3006 3011 3011 3014 3019 3021 3021 3026 3033 3034 3034 3044 3045", "structure_Å": "Ti1 0.00 0.00 1.77; C2 2.43 0.56 4.26; H3 1.97 1.55 4.34; H4 1.67 -0.21 4.47; H5 3.21 0.48 5.03; C6 3.05 0.33 2.89; H7 3.80 1.12 2.67; C8 3.69 -1.04 2.77; H9 4.16 -1.17 1.78; H10 4.47 -1.16 3.53; H11 2.94 -1.83 2.90; O12 2.01 0.48 1.87; C13 -4.30 -0.59 2.93; H14 -5.02 -0.18 3.65; H15 -4.79 -0.62 1.95; H16 -4.06 -1.63 3.22; C17 -3.05 0.27 2.91; H18 -3.30 1.29 2.55; C19 -2.39 0.35 4.28; H20 -1.49 0.98 4.26; H21 -3.10 0.79 4.99; H22 -2.12 -0.65 4.63; O23 -2.08 -0.28 1.95; C24 -1.28 3.95 3.00; H25 -2.25 3.60 2.62; H26 -1.28 3.82 4.10; H27 -1.16 5.02 2.78; C28 -0.15 3.14 2.45; H29 -0.11 3.58 0.63; C30 1.24 3.66 2.67; H31 1.50 3.51 3.74; H32 1.30 4.73 2.46; H33 1.99 3.13 2.06; O34 -0.36 1.88 2.31; C35 0.68 -3.07 4.46; H36 0.57 -4.11 4.79; H37 0.16 -2.42 5.19; H38 1.75 -2.82 4.47; C39 0.07 -2.90 3.08; H40 0.63 -3.54 2.36; C41 -1.40 -3.30 3.05; H42 -1.96 -2.75 3.81; H43 -1.84 -3.10 2.06; H44 -1.49 -4.38 3.25; O45 0.24 -1.56 2.64; Ti(s) 0.00 -0.02 -1.00; Si(s) -2.25 -0.41 0.19; Si(s) 2.22 0.90 0.16; Ti(s) -0.43 4.79 -0.92; Si(s) 0.43 2.46 -0.71"}}, "notes": ["Whatever has over nine atoms other than H is in a wider cell than the rest. Each energy is taken against its own cell's clean slab.", "In RPBE the reactant lies above the free molecule at this structure, so that method's rates here mean little."], "run_times": ["a search for a fragment's poses with the learned potential PET-MAD (141 atoms): 2,427 s on 16 vCPUs (Intel Xeon).", "a search for a step's saddles with the learned potential PET-MAD (141 atoms): 4,389 s on 16 vCPUs (AMD EPYC).", "rev-vdW-DF2 search for a saddle and its ends in our DFT code, with the learned potential PET-MAD choosing the steps, 2 runs (141 atoms): 1,016 to 1,632 s each on 16 vCPUs (AMD EPYC, Intel Xeon).", "rev-vdW-DF2 relaxation of a slab in our DFT code (96 atoms): 48 s on 16 vCPUs (AMD EPYC).", "rev-vdW-DF2 single point on a slab in our DFT code, with a search for lower electronic states, 3 runs (96 to 141 atoms): 40 to 263 s each on 16 vCPUs (AMD EPYC).", "r²SCAN+rVV10 single point on a slab in our DFT code, with a search for lower electronic states, 2 runs (96 to 141 atoms): 135 to 186 s each on 16 vCPUs (AMD EPYC, Intel Xeon).", "optB88-vdW single point on a slab in our DFT code, with a search for lower electronic states, 2 runs (96 to 141 atoms): 49 to 86 s each on 16 vCPUs (AMD EPYC).", "RPBE single point on a slab in our DFT code, with a search for lower electronic states, 2 runs (96 to 141 atoms): 27 to 37 s each on 16 vCPUs (AMD EPYC).", "searches for saddles and their ends with a learned potential, and not DFT (141 atoms): 37 s on one shared H100.", "rev-vdW-DF2 force constants of an adsorbate by finite differences in our DFT code, 8 runs (141 atoms): 778 to 3,417 s each on 16 vCPUs (AMD EPYC, Intel Xeon)."]}